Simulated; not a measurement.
{"formula": "Tb2Co2Al", "space_group": "Immm", "property": "magnetic ground state among collinear orders", "method": {"name": "r²SCAN", "program": "our DFT code", "known_error": "On metals of V to Ni other than oxides and halides in our tests, it told rightly whether a magnet has a net moment or is an antiferromagnet in 82 of 96, made strong magnets' net moments 14% too large on average, and gave moments to 13 of 22 that have no magnetic order. Its competing phases and elements may have used one too. Put on one zero, their energies agreed within 0.13 meV per atom in nine of ten, but about one magnetic run in fifty ended in another state."}, "notes": ["The moments are spins alone, and a site's is that within a sphere whose radius is about 0.4 of its atom's shortest bond.", "Tb is calculated as trivalent, with its 4f electrons held in the core, so their moment and levels are left out. Its PAW file is pslibrary's, regenerated with an added f projector that was set by agreement with VASP.", "r²SCAN puts the magnetic metals Cr, Fe and Co too low in energy beside many of their compounds, so one that has been made can seem unstable, most of all where that element is among its competing phases.", "r²SCAN can give a metal moments that are too large, or that the real one lacks, and can choose the wrong order."], "caution": "Some of these results are doubtful; see the notes after them.", "structure": {"cell": {"a": 4.12, "b": 5.332, "c": 8.542}, "sites": [["Tb", "4i", 0, 0, 0.2951], ["Co", "4g", 0, 0.2876, 0], ["Al", "2b", 0, 0.5, 0.5]], "relaxed_in": "r²SCAN", "starting_structure": "a calculated one from the Materials Project"}, "values": {"magnetic_order_without_4f_moments": "antiferromagnetic", "kind_of_order_is_decided_in_this_method": true, "net_moment_without_4f_moments_μB_per_formula_unit": 0.0, "site_moments_without_4f_moments_μB": {"Co": [1.19, -1.19]}, "list_of_orders": [{"order": "parallel spins", "energy_meV_per_magnetic_atom": 0}, {"order": "the ground state's order (spins opposed in none of the Co–Co pairs at 2.36 Å, all at 2.79 Å, all at 4.22 Å and 2/3 at 4.84 Å)", "energy_meV_per_magnetic_atom": 26}, {"order": "spins opposed in none of the Co–Co pairs at 2.36 Å, none at 2.79 Å, all at 4.22 Å and 2/3 at 4.84 Å", "energy_meV_per_magnetic_atom": 36}, {"order": "spins opposed in none of the Co–Co pairs at 2.36 Å, none at 2.79 Å, none at 4.22 Å and 2/3 at 4.84 Å", "energy_meV_per_magnetic_atom": 39}, {"order": "spins opposed in all of the Co–Co pairs at 2.36 Å, none at 2.79 Å, none at 4.22 Å and 2/3 at 4.84 Å", "energy_meV_per_magnetic_atom": 157}]}, "measured": ["The measured magnetic order is ferrimagnetic, at 2 K, by neutron diffraction, on a polycrystal (Morozkin et al., Journal of Magnetism and Magnetic Materials, 2017). The calculation holds the 4f electrons of Tb in the core, and so leaves out their moments.", "The measured ordered moment of its Tb atoms is 8.86 ± 0.15 μB, at 2 K, by neutron diffraction, on a polycrystal (Morozkin et al., Journal of Magnetism and Magnetic Materials, 2017). The calculation holds the 4f electrons of Tb in the core, and so leaves out their moments.", "A real order can be non-collinear, or repeat over a longer distance than any of the few arrangements that are calculated.", "An ordered moment that is measured by neutrons includes the orbital part, and in an antiferromagnet is lowered by zero-point fluctuations of the spins, while a calculated one is the spin within a sphere."], "ground_state": {"method": "r²SCAN", "program": "our DFT code", "energy_above_hull_meV_per_atom": 12}, "notes_on_the_results": {"notes": ["By their coarse meshes of k-points, the list's energies can be several meV off.", "Spins are parallel out to 2.27 Å, and opposed in all of the Co–Co pairs at 3.07 Å and in all at 4.12 Å. The spins form (110) layers 1.4 to 1.9 Å apart, two up and two down.", "This is the lowest state found from 11 collinear starts. The list's distances and energies, per Co, are from rougher runs with fewer k-points, on the structure relaxed from parallel spins. With the two compared states relaxed and with the full k-points, this state lies 11.1 meV per Co below parallel spins. The list leaves out further states, from +40 up.", "In its magnetic order, a distortion strains the crystal by up to 0.4% and shifts atoms by up to 0.02 Å, which is averaged out in the structure that is given."]}}